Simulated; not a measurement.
{"material": "amorphous La₀.₇Lu₀.₃O₁.₀₉N₀.₂₇ on 4H-SiC", "family": "amorphous insulators on GaN and silicon carbide", "design": {"channel": "4H-SiC", "host": "La", "guest": "Lu", "share": 0.3, "nitrogen": 0.2}, "what": "one cell of amorphous La₀.₇Lu₀.₃O₁.₀₉N₀.₂₇", "formula": "La28Lu12N10O45", "method": "Quenched from the melt with the learned potential PET-MAD, which also gave the vibrations, and relaxed with its cell in r²SCAN (our DFT code). The gap with vibrations is from one snapshot, so its difference from the gap at rest is noisy. A gap is at Γ. It passes over one filled level for every 20 anions, and up to as many empty ones that are spread over fewer than ten atoms. The optical permittivity is from r²SCAN in VASP.", "check_against_measurements": {"summary": "Barriers for holes were compared with 18 photoemission values from three groups, mostly of simple oxides on GaN. A change of insulator within one group's values was 0.63 eV off, against 1.03 eV for predicting no change, but among the metal oxides alone it was hardly better than predicting no change. Barriers for electrons failed the same check (1.6 eV off, no better than no change), and oxynitrides, the interface's own dipole and the other properties are unchecked.", "properties": {"barrier for holes": {"bar": "missed, with an error in a change of 0.63 eV, where 0.5 was allowed and predicting no change gives 1.03", "least_change_taken_as_resolved": "0.65 eV"}}, "failed": {"barrier for electrons": "an error in a change of 1.63 eV, against a bar of 0.50 and 1.60 for predicting no change"}}, "known_limit": "Against 12 measured cases on GaN and SiC, ten of this method's conduction edges were within about 0.8 eV, as often high as low. MgO's was about 3 eV too low, and that of an oxide of Al and Ti 1.5 eV too high. So a change in the barrier for electrons between insulators was no better than predicting none.", "caveats": ["By our own rule, a cell is partly crystallised if its cations' strongest Bragg peak is over half a perfect crystal's. Glassy ones have 0.15 to 0.4 of it, and some lie between.", "The hybrid's gaps of these glasses can miss those of real films by about 2 eV either way. Silica's is 9.9 eV against a measured 8.9 (Afanas'ev and Stesmans, 2000), and MgO's barriers on GaN are 2.3 eV for holes and 0.1 for electrons, against a measured 1.2 and 2.8 (Supardan and colleagues, 2019)."], "quench_ps": 13.8, "partly_crystallised": false, "density_g_cm3": 6.881, "optical_permittivity_zz": 4.641, "gap_ev": {"r2scan": 2.495, "hse06": 3.276, "dielectric_dependent_pbe0": 3.747, "dielectric_dependent_pbe0_with_vibrations": 3.611}, "cations": {"La": {"anions_around": 5.821, "median_bond_angstrom": 2.468}, "Lu": {"anions_around": 5.583, "median_bond_angstrom": 2.217}}, "largest_force_left_ev_angstrom": 0.053, "structure_from_learned_potential": {"lattice_angstrom": [[11.842, 0.0, 0.0], [0.0, 11.842, 0.0], [0.0, 0.0, 11.842]], "sites_fractional": [["O", 0.3745, 0.9143, 0.7529], ["La", 0.7831, 0.633, 0.0096], ["Lu", 0.4894, 0.9243, 0.3828], ["Lu", 0.7446, 0.8839, 0.272], ["La", 0.5236, 0.363, 0.4416], ["Lu", 0.4027, 0.7925, 0.6223], ["N", 0.0698, 0.8008, 0.6939], ["O", 0.3561, 0.787, 0.2984], ["La", 0.3076, 0.9393, 0.1159], ["O", 0.3513, 0.3944, 0.0341], ["La", 0.9902, 0.4149, 0.7602], ["La", 0.73, 0.4529, 0.2611], ["La", 0.7901, 0.2393, 0.032], ["O", 0.9297, 0.2244, 0.2862], ["O", 0.9405, 0.5554, 0.8845], ["La", 0.8947, 0.7048, 0.7514], ["O", 0.6413, 0.0199, 0.3428], ["La", 0.5883, 0.5553, 0.6817], ["Lu", 0.6712, 0.6979, 0.4625], ["O", 0.8723, 0.2525, 0.8371], ["O", 0.9726, 0.5659, 0.6187], ["O", 0.6395, 0.5886, 0.1305], ["N", 0.9175, 0.3017, 0.5354], ["Lu", 0.3199, 0.4302, 0.2194], ["La", 0.9271, 0.8732, 0.5113], ["N", 0.1332, 0.0828, 0.7641], ["Lu", 0.4992, 0.6999, 0.1747], ["La", 0.4968, 0.7694, 0.8963], ["La", 0.7007, 0.2787, 0.7267], ["N", 0.4951, 0.3861, 0.6412], ["O", 0.2726, 0.7336, 0.5187], ["Lu", 0.1954, 0.9123, 0.783], ["O", 0.6355, 0.6139, 0.8815], ["La", 0.4164, 0.0848, 0.6251], ["La", 0.2302, 0.2327, 0.0188], ["O", 0.6738, 0.2781, 0.3569], ["La", 0.0505, 0.3538, 0.3737], ["O", 0.3661, 0.1033, 0.0031], ["N", 0.6708, 0.0852, 0.0675], ["La", 0.2915, 0.402, 0.5928], ["O", 0.1022, 0.0122, 0.4274], ["O", 0.8213, 0.7605, 0.3777], ["O", 0.4119, 0.0275, 0.2585], ["O", 0.3315, 0.9629, 0.4834], ["Lu", 0.7754, 0.9415, 0.0066], ["La", 0.8041, 0.1569, 0.4289], ["O", 0.8586, 0.0366, 0.6186], ["O", 0.138, 0.3968, 0.9103], ["N", 0.8293, 0.8062, 0.1224], ["O", 0.2724, 0.4886, 0.4115], ["O", 0.6295, 0.3352, 0.1362], ["La", 0.5447, 0.4469, 0.0068], ["O", 0.5865, 0.1112, 0.7203], ["La", 0.0634, 0.137, 0.5816], ["La", 0.9717, 0.6847, 0.2794], ["O", 0.5338, 0.9118, 0.5664], ["O", 0.8852, 0.8614, 0.8775], ["O", 0.4464, 0.5496, 0.2638], ["O", 0.0654, 0.7464, 0.436], ["N", 0.7594, 0.7615, 0.6151], ["O", 0.1169, 0.8683, 0.2131], ["O", 0.1887, 0.5203, 0.7069], ["O", 0.1939, 0.1153, 0.174], ["La", 0.2751, 0.5503, 0.8859], ["La", 0.0103, 0.0523, 0.2203], ["O", 0.1503, 0.373, 0.1889], ["La", 0.0249, 0.4586, 0.06], ["La", 0.5607, 0.1603, 0.2253], ["La", 0.6892, 0.9361, 0.6833], ["N", 0.1943, 0.2575, 0.5066], ["La", 0.286, 0.1448, 0.3602], ["O", 0.4134, 0.6226, 0.0091], ["O", 0.4623, 0.1726, 0.467], ["O", 0.4028, 0.658, 0.757], ["La", 0.5397, 0.0893, 0.9208], ["O", 0.8737, 0.9835, 0.3518], ["O", 0.8354, 0.4508, 0.0877], ["Lu", 0.2036, 0.8621, 0.3927], ["O", 0.2029, 0.8604, 0.9527], ["O", 0.7706, 0.4592, 0.698], ["N", 0.9265, 0.0564, 0.0265], ["Lu", 0.1247, 0.6621, 0.5948], ["O", 0.4986, 0.6688, 0.5283], ["N", 0.678, 0.5148, 0.4558], ["La", 0.9494, 0.0621, 0.8285], ["O", 0.0492, 0.6402, 0.099], ["O", 0.9223, 0.5035, 0.3488], ["La", 0.03, 0.8225, 0.0279], ["O", 0.5929, 0.7836, 0.3156], ["O", 0.4774, 0.8475, 0.0699], ["Lu", 0.8438, 0.474, 0.5294], ["O", 0.3995, 0.2903, 0.2767], ["O", 0.6402, 0.915, 0.8761], ["Lu", 0.3741, 0.6377, 0.4026], ["O", 0.6296, 0.2844, 0.9031]]}, "structure_after_r2scan": {"lattice_angstrom": [[12.172, 0.02, -0.752], [0.02, 11.407, 0.095], [-0.752, 0.095, 11.952]], "sites_fractional": [["O", 0.3621, 0.9038, 0.7571], ["La", 0.7667, 0.6242, 0.0023], ["Lu", 0.4891, 0.9253, 0.3882], ["Lu", 0.7283, 0.9084, 0.2538], ["La", 0.5194, 0.383, 0.4285], ["Lu", 0.3972, 0.8162, 0.6045], ["N", 0.0678, 0.8209, 0.6942], ["O", 0.3332, 0.8117, 0.2945], ["La", 0.3089, 0.9306, 0.1186], ["O", 0.3249, 0.3916, 0.0208], ["La", 0.9804, 0.38, 0.7489], ["La", 0.7361, 0.4455, 0.2595], ["La", 0.7836, 0.2244, 0.0534], ["O", 0.9085, 0.243, 0.2691], ["O", 0.9556, 0.6086, 0.9442], ["La", 0.9064, 0.6933, 0.7533], ["O", 0.6443, 0.0206, 0.3595], ["La", 0.6056, 0.576, 0.6709], ["Lu", 0.6682, 0.7056, 0.4455], ["O", 0.8634, 0.2539, 0.8343], ["O", 0.9801, 0.5808, 0.6127], ["O", 0.632, 0.5824, 0.1238], ["N", 0.9543, 0.2994, 0.5478], ["Lu", 0.2985, 0.4418, 0.1938], ["La", 0.9109, 0.8717, 0.5227], ["N", 0.1311, 0.0968, 0.8042], ["Lu", 0.5019, 0.693, 0.1596], ["La", 0.481, 0.7529, 0.8813], ["La", 0.6765, 0.2886, 0.7498], ["N", 0.5154, 0.3908, 0.6334], ["O", 0.2623, 0.7277, 0.5084], ["Lu", 0.1965, 0.9152, 0.8007], ["O", 0.6183, 0.5705, 0.8725], ["La", 0.4284, 0.1144, 0.6107], ["La", 0.2178, 0.2053, 0.985], ["O", 0.6746, 0.2814, 0.3657], ["La", 0.0429, 0.3493, 0.3781], ["O", 0.3758, 0.0972, 0.0042], ["N", 0.681, 0.0464, 0.0985], ["La", 0.3171, 0.4314, 0.613], ["O", 0.1198, 0.0567, 0.3977], ["O", 0.8109, 0.7653, 0.3721], ["O", 0.4073, 0.0385, 0.262], ["O", 0.3303, 0.9673, 0.4824], ["Lu", 0.7886, 0.9268, 0.0025], ["La", 0.8085, 0.1538, 0.4348], ["O", 0.8405, 0.0334, 0.6196], ["O", 0.1007, 0.3829, 0.9176], ["N", 0.8404, 0.791, 0.123], ["O", 0.3098, 0.4746, 0.4241], ["O", 0.6287, 0.3257, 0.1373], ["La", 0.5241, 0.4313, 0.9994], ["O", 0.5923, 0.1062, 0.7444], ["La", 0.1091, 0.1356, 0.5885], ["La", 0.9525, 0.7023, 0.286], ["O", 0.5339, 0.9325, 0.5748], ["O", 0.8837, 0.8598, 0.869], ["O", 0.4263, 0.564, 0.2522], ["O", 0.0528, 0.7742, 0.4434], ["N", 0.7575, 0.7543, 0.6159], ["O", 0.0911, 0.8507, 0.217], ["O", 0.2036, 0.5432, 0.7272], ["O", 0.1863, 0.0936, 0.146], ["La", 0.2312, 0.5589, 0.9248], ["La", 0.0063, 0.0537, 0.2128], ["O", 0.1511, 0.3433, 0.2231], ["La", 0.0211, 0.4366, 0.0728], ["La", 0.5531, 0.1648, 0.2323], ["La", 0.6903, 0.9317, 0.696], ["N", 0.2507, 0.2415, 0.5571], ["La", 0.2873, 0.1684, 0.3411], ["O", 0.412, 0.6128, 0.9958], ["O", 0.4734, 0.1792, 0.4503], ["O", 0.4448, 0.667, 0.7086], ["La", 0.5377, 0.0544, 0.9383], ["O", 0.8754, 0.991, 0.3476], ["O", 0.8358, 0.4536, 0.0912], ["Lu", 0.1924, 0.8743, 0.3877], ["O", 0.1973, 0.8225, 0.9546], ["O", 0.8017, 0.4691, 0.7], ["N", 0.9138, 0.0674, 0.0217], ["Lu", 0.1273, 0.6782, 0.605], ["O", 0.4983, 0.712, 0.49], ["N", 0.6825, 0.5211, 0.4439], ["La", 0.9437, 0.0626, 0.8258], ["O", 0.1566, 0.5768, 0.1029], ["O", 0.9236, 0.5037, 0.3583], ["La", 0.0388, 0.7802, 0.0313], ["O", 0.5859, 0.7984, 0.2923], ["O", 0.4666, 0.8503, 0.0528], ["Lu", 0.8499, 0.4812, 0.5269], ["O", 0.4023, 0.3029, 0.2559], ["O", 0.6408, 0.8784, 0.8829], ["Lu", 0.3618, 0.6499, 0.3874], ["O", 0.6189, 0.2662, 0.9201]]}, "run_times": ["r²SCAN and HSE06 on the channel's crystal in our DFT code (8 atoms): 8 s on 16 vCPUs (Intel Xeon).", "melt, quench and vibrations of the glass with PET-MAD, 6 runs (95 atoms): 1,279 to 1,989 s each on 4 vCPUs (AMD EPYC).", "r²SCAN relaxation of the glass in our DFT code, 6 runs (95 atoms): 435 to 1,860 s each on 16 vCPUs (Intel Xeon).", "levels of the glass in our DFT code, once with HSE06 and twice with dielectric-dependent PBE0, 6 runs (95 atoms): 845 to 1,136 s each on 16 vCPUs (Intel Xeon).", "melt and quench of the insulator on the channel with PET-MAD, 10 runs (264 atoms): 1,135 to 1,459 s each on 16 vCPUs (AMD EPYC).", "r²SCAN relaxation of the stack in our DFT code, 10 runs (360 atoms): 376 to 1,543 s each on 16 vCPUs (Intel Xeon)."]}